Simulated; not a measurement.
{"material": "V(110) on ZrN(110) (rock salt structure)", "family": "metal films on conducting carbides and nitrides", "design": {"metal": "V(110)", "substrate": "ZrN(110)"}, "interface": "V(110) on ZrN(110) (rock salt structure)", "metal_structure": "bcc", "model": "A clean film on a clean face, at 0 K. It is strained to a common cell with at least six of its atoms to a layer, and never to a smaller one or a multiple of that, even where the two lattices match, so it usually meets the face at many different sites. The work of adhesion is the work to part them, or twice the metal's surface energy if that is less. The contact angle follows from it by the Young–Dupré equation.", "method": "r²SCAN+rVV10 with PAW at 450 eV, in the DFT code. The learned potential PET-MAD searched for the face's reconstruction and the film's placing, and DFT relaxed the lowest that it found, with the ceramic's lower half held and the film's outer layers rigid. There is no dipole correction. Each material's crystal and surface energy, and an insulator's band edges, were calculated once beforehand, and aren't among this design's timed runs.", "check_against_measurements": {"summary": "The work of adhesion was compared with published wetting, mostly read at second hand (Samsonov 1980, Xiao 1996, Nicholas 1998, Frage 2002, and others). Nearly all is of liquid drops, whose works were divided by 0.78, the median ratio of the liquids' measured tensions to the calculated surface energies. Only six pairs on these crystals were scored, too few for a verdict. Changes between Ag, Cu, Co and Ni on TiN were 0.89 J/m² off, against 1.68 for predicting none. The one change of substrate was 2.7 J/m² off, against a single doubtful angle for Co on ZrN, so the least change is supported only for a change of metal. On TiN and TiC, Ag, Cu, Co and Sn came out 0.5 to 1.2 J/m² too high. Pairs that reacted in the laboratory or were disputed were left out, though some are allowed here, such as Co on TiC. The angle was not scored, and the height is unchecked. Those six are all on the rock salt structure. Two that were found later, Cu on Mo₂C and Ag on Ti₂SnC, were missed by 0.1 and 0.2 J/m². The second was calculated to wet fully, so its value is just twice silver's surface energy. The other structures are unchecked, as are films of Sb, Bi and compounds.", "properties": {"work of adhesion": {"bar": "missed, with an error in a change of 1.30 J/m² where at most 0.45 was allowed, on 4 independent changes where 8 were needed", "least_change_taken_as_resolved": "1.5 J/m²"}}}, "caution": "Some of these results are doubtful; see the notes after them.", "work_of_adhesion_J_per_m2": 4.33, "work_to_part_J_per_m2": 4.33, "work_to_part_before_sides_relax_J_per_m2": 6.17, "work_to_part_by_PET_MAD_J_per_m2": 3.87, "given_back_as_sides_relax_J_per_m2": {"film": 1.61, "ceramic": 0.23}, "contact_angle_degrees": 61, "metal_surface_energy_J_per_m2": 2.92, "ceramic_surface_energy_mean_of_both_faces_J_per_m2": 3.06, "first_layer_above_highest_ceramic_atom_angstrom": 1.88, "first_layer_to_nearest_ceramic_atom": {"V–Zr": {"least_angstrom": 2.69, "mean_angstrom": 2.86, "film_atoms": 9, "film_atoms_near_the_least": 9, "near_means_within_angstrom": 0.35}, "V–N": {"least_angstrom": 1.96, "mean_angstrom": 2.68, "film_atoms": 9, "film_atoms_near_the_least": 5, "near_means_within_angstrom": 0.35}}, "in_the_top_angstrom_of_a_cell_of_the_bare_face": "1 N and 1 Zr", "area_angstrom2": 59.3, "film_principal_strains": [0.0254, 0.0254], "angle_as_laid_between_film_shortest_in_plane_bond_and_face_shortest_repeat_degrees": 35.3, "k_mesh": [4, 4, 1], "structure_relaxed_by_PET_MAD": {"cell_angstrom": [[6.473, 4.577, 0.0], [-6.473, 4.577, 0.0], [0.0, 0.0, 27.401]], "elements": ["Zr", "Zr", "Zr", "Zr", "N", "N", "N", "N", "Zr", "Zr", "Zr", "Zr", "N", "N", "N", "N", "Zr", "Zr", "Zr", "Zr", "N", "N", "N", "N", "Zr", "Zr", "Zr", "Zr", "N", "N", "N", "N", "Zr", "Zr", "Zr", "Zr", "N", "N", "N", "N", "Zr", "Zr", "Zr", "Zr", "N", "N", "N", "N", "V", "V", "V", "V", "V", "V", "V", "V", "V", "V", "V", "V", "V", "V", "V", "V", "V", "V", "V", "V", "V", "V", "V", "V", "V", "V", "V", "V", "V", "V", "V", "V", "V", "V", "V", "V"], "positions_angstrom": [[-1.617, 6.868, 5.529], [1.619, 2.29, 5.529], [1.619, 6.868, 5.529], [-1.617, 2.29, 5.529], [-1.617, 4.578, 5.5], [-4.854, 4.578, 5.5], [1.619, 4.578, 5.5], [4.856, 4.578, 5.5], [-3.235, 4.578, 6.931], [0.001, 0.001, 6.931], [0.001, 4.578, 6.931], [3.238, 4.578, 6.931], [3.237, 2.29, 6.994], [0.001, 2.29, 6.994], [0.001, 6.867, 6.994], [-3.236, 2.29, 6.994], [-1.618, 6.866, 8.634], [1.618, 2.289, 8.634], [1.618, 6.866, 8.634], [-1.618, 2.289, 8.634], [-1.618, 4.577, 8.634], [-4.855, 4.577, 8.634], [1.618, 4.577, 8.634], [4.855, 4.577, 8.634], [-3.24, 4.58, 10.276], [-0.002, -0.015, 10.25], [-0.006, 4.595, 10.25], [3.233, 4.578, 10.261], [3.231, 2.29, 10.288], [-0.001, 2.289, 10.263], [-0.002, 6.866, 10.33], [-3.232, 2.29, 10.287], [-1.664, 6.856, 11.952], [1.6, 2.28, 11.922], [1.648, 6.879, 11.94], [-1.61, 2.302, 11.923], [-1.635, 4.586, 11.912], [-4.842, 4.568, 11.911], [1.62, 4.587, 11.884], [4.846, 4.568, 11.886], [-3.241, 4.58, 13.611], [-0.009, -0.055, 13.466], [0.003, 4.633, 13.465], [3.232, 4.579, 13.517], [3.074, 2.281, 13.563], [-0.003, 2.287, 13.455], [0.004, 6.865, 13.421], [-3.083, 2.295, 13.56], [2.577, 6.937, 15.336], [3.879, 11.374, 15.34], [5.09, 6.796, 14.925], [5.371, 9.087, 15.923], [6.462, 11.444, 15.382], [1.09, 9.228, 15.928], [7.842, 6.936, 14.925], [8.247, 9.266, 15.911], [11.154, 9.049, 15.911], [1.455, 7.302, 17.719], [2.315, 10.075, 17.609], [3.593, 5.815, 17.703], [4.143, 8.248, 17.609], [5.002, 11.015, 17.723], [5.89, 4.334, 17.838], [6.464, 6.871, 17.452], [7.038, 9.412, 17.836], [9.338, 7.928, 17.704], [2.869, 7.891, 19.796], [3.588, 10.434, 19.796], [5.026, 6.365, 19.796], [5.746, 8.908, 19.796], [6.465, 11.451, 19.796], [0.711, 9.417, 19.796], [7.903, 7.383, 19.796], [8.623, 9.925, 19.796], [10.78, 8.4, 19.796], [1.43, 7.382, 21.901], [2.15, 9.925, 21.901], [3.588, 5.857, 21.901], [4.307, 8.4, 21.901], [5.026, 10.942, 21.901], [5.746, 4.331, 21.901], [6.465, 6.874, 21.901], [7.184, 9.417, 21.901], [9.342, 7.891, 21.901]]}, "structure_relaxed_by_DFT": {"cell_angstrom": [[6.473, 4.577, 0.0], [-6.473, 4.577, 0.0], [0.0, 0.0, 27.401]], "elements": ["Zr", "Zr", "Zr", "Zr", "N", "N", "N", "N", "Zr", "Zr", "Zr", "Zr", "N", "N", "N", "N", "Zr", "Zr", "Zr", "Zr", "N", "N", "N", "N", "Zr", "Zr", "Zr", "Zr", "N", "N", "N", "N", "Zr", "Zr", "Zr", "Zr", "N", "N", "N", "N", "Zr", "Zr", "Zr", "Zr", "N", "N", "N", "N", "V", "V", "V", "V", "V", "V", "V", "V", "V", "V", "V", "V", "V", "V", "V", "V", "V", "V", "V", "V", "V", "V", "V", "V", "V", "V", "V", "V", "V", "V", "V", "V", "V", "V", "V", "V"], "positions_angstrom": [[-1.617, 6.868, 5.529], [1.619, 2.29, 5.529], [1.619, 6.868, 5.529], [-1.617, 2.29, 5.529], [-1.617, 4.578, 5.5], [-4.854, 4.578, 5.5], [1.619, 4.578, 5.5], [4.856, 4.578, 5.5], [-3.235, 4.578, 6.931], [0.001, 0.001, 6.931], [0.001, 4.578, 6.931], [3.238, 4.578, 6.931], [3.237, 2.29, 6.994], [0.001, 2.29, 6.994], [0.001, 6.867, 6.994], [-3.236, 2.29, 6.994], [-1.618, 6.866, 8.634], [1.618, 2.289, 8.634], [1.618, 6.866, 8.634], [-1.618, 2.289, 8.634], [-1.618, 4.577, 8.634], [-4.855, 4.577, 8.634], [1.618, 4.577, 8.634], [4.855, 4.577, 8.634], [-3.238, 4.578, 10.274], [-0.001, -0.024, 10.25], [-0.002, 4.601, 10.25], [3.235, 4.577, 10.256], [3.23, 2.288, 10.264], [-0.001, 2.289, 10.243], [-0.001, 6.866, 10.302], [-3.232, 2.289, 10.263], [-1.671, 6.85, 11.937], [1.592, 2.284, 11.902], [1.665, 6.883, 11.935], [-1.598, 2.295, 11.902], [-1.639, 4.579, 11.886], [-4.839, 4.576, 11.887], [1.618, 4.586, 11.855], [4.85, 4.569, 11.855], [-3.24, 4.578, 13.584], [-0.013, -0.057, 13.434], [0.006, 4.635, 13.433], [3.233, 4.578, 13.459], [3.08, 2.279, 13.524], [-0.003, 2.289, 13.414], [-0.001, 6.866, 13.383], [-3.088, 2.3, 13.522], [2.548, 6.918, 15.291], [3.918, 11.395, 15.291], [5.079, 6.805, 14.874], [5.399, 9.087, 15.898], [6.469, 11.443, 15.348], [1.062, 9.223, 15.899], [7.857, 6.929, 14.876], [8.262, 9.252, 15.868], [11.146, 9.062, 15.868], [1.474, 7.296, 17.622], [2.303, 10.061, 17.547], [3.594, 5.818, 17.62], [4.156, 8.255, 17.546], [4.986, 11.017, 17.621], [5.887, 4.33, 17.779], [6.467, 6.869, 17.337], [7.046, 9.408, 17.778], [9.34, 7.919, 17.62], [2.871, 7.887, 19.647], [3.59, 10.43, 19.647], [5.028, 6.361, 19.647], [5.748, 8.904, 19.647], [6.467, 11.447, 19.647], [0.713, 9.413, 19.647], [7.905, 7.379, 19.647], [8.624, 9.921, 19.647], [10.782, 8.396, 19.647], [1.432, 7.378, 21.751], [2.151, 9.921, 21.751], [3.59, 5.853, 21.751], [4.309, 8.396, 21.751], [5.028, 10.938, 21.751], [5.748, 4.327, 21.751], [6.467, 6.87, 21.751], [7.186, 9.413, 21.751], [9.344, 7.887, 21.751]]}, "notes_on_the_results": {"known_limit": "The work to part is the strained film's, while the metal's surface energy is the unstrained one. The contact angle, the cap on the work of adhesion and any interface energy therefore mix the two, and may be biased where the strain changes the film's area by over 5%, as it does in this cell. The size of that bias wasn't calculated. ", "warnings": ["The first layer's atoms have moved sideways against one another by 0.7 Å in rms, so that layer has turned or rearranged under the rest of the film, and the results are for that structure. In PET-MAD this placing takes 3.87 J/m² to part, against a median of 3.87 for all 16."]}, "run_times": ["search of a film's placings with PET-MAD (84 atoms): 84 s on 16 vCPUs (AMD EPYC).", "r²SCAN+rVV10 relaxation of a slab, 5 runs (36 to 84 atoms): 63 to 1,079 s each on 16 vCPUs (AMD EPYC, Intel Xeon)."]}